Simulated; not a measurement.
{"material": "amorphous Y₀.₆Ti₀.₄O₁.₇ on 4H-SiC", "family": "amorphous insulators on GaN and silicon carbide", "design": {"channel": "4H-SiC", "host": "Y", "guest": "Ti", "share": 0.4, "nitrogen": 0}, "what": "band alignment of amorphous Y₀.₆Ti₀.₄O₁.₇ on 4H-SiC(0001)", "method": "The line-up is the mean of 10 stacks in r²SCAN, and the insulator's edges are the median of 5 vibrating cells in dielectric-dependent PBE0. All were quenched with the learned potential PET-MAD. The channel's edges are HSE06's, with spin–orbit coupling. The code is our DFT code, but for the channel's lattice and spin–orbit shift and the permittivity, which are VASP's. The interfaces are abrupt, with no interlayer. A stack has a gap if r²SCAN gives it over 0.3 eV at its one k-point. The others are averaged in, and the barriers are unsound if they are the majority. VASP is version 6.6.1, in our patched build r9 for the channel, and its unpatched build for the permittivity. Stacks and cells of the glass are tested by their structures, with limits of our own, and those that fail are left out of the means. A stack fails if no chain of bonds leads through its insulator, if it holds a molecule of N₂, or if it partly crystallised. A cell of the glass fails for either of the last two reasons, and also counts as partly crystallised if neighbouring cations' bond-order vectors q₆ overlap by over 0.5 on average. One with a bond between two anions is also run in r²SCAN on 2×2×2 k-points, and fails unless it has a gap of at least 0.5 eV there. Any that fail several tests are counted under only one. The method's own check against measurements was made without these tests. In 3 of the 5 cells of the glass that count, the conduction edge passes over a different number of empty levels in the snapshot than at rest, so its shift with the vibrations is partly a change of level. The optical permittivity is from r²SCAN in VASP.", "check_against_measurements": {"summary": "Barriers for holes were compared with 18 photoemission values from three groups, mostly of simple oxides on GaN. A change of insulator within one group's values was 0.63 eV off, against 1.03 eV for predicting no change, but among the metal oxides alone it was hardly better than predicting no change. Barriers for electrons failed the same check (1.6 eV off, no better than no change), and oxynitrides, the interface's own dipole and the other properties are unchecked.", "properties": {"barrier for holes": {"bar": "missed, with an error in a change of 0.63 eV, where 0.5 was allowed and predicting no change gives 1.03", "least_change_taken_as_resolved": "0.65 eV"}}, "failed": {"barrier for electrons": "an error in a change of 1.63 eV, against a bar of 0.50 and 1.60 for predicting no change"}}, "known_limit": "Against 12 measured cases on GaN and SiC, ten of this method's conduction edges were within about 0.8 eV, as often high as low. MgO's was about 3 eV too low, and that of an oxide of Al and Ti 1.5 eV too high. So a change in the barrier for electrons between insulators was no better than predicting none.", "caveats": ["By our own rule, a cell is partly crystallised if its cations' strongest Bragg peak is over half a perfect crystal's. Glassy ones have 0.15 to 0.4 of it, and some lie between.", "The hybrid's gaps of these glasses can miss those of real films by about 2 eV either way. Silica's is 9.9 eV against a measured 8.9 (Afanas'ev and Stesmans, 2000), and MgO's barriers on GaN are 2.3 eV for holes and 0.1 for electrons, against a measured 1.2 and 2.8 (Supardan and colleagues, 2019)."], "percent_of_stacks_with_a_gap": 100.0, "channel_gap_ev": 3.137, "values": {"electron_barrier_ev": null, "hole_barrier_ev": 2.481, "insulator_gap_ev": null, "density_g_cm3": 4.39, "optical_permittivity": 4.054}, "standard_errors_of_sampling": {"electron_barrier_ev": null, "hole_barrier_ev": 0.094, "insulator_gap_ev": null, "density_g_cm3": 0.041, "optical_permittivity": 0.041}, "tests_of_the_structures": {"stacks": {"calculated": 10, "passed": 10}, "cells_of_the_glass": {"calculated": 6, "passed": 5, "partly_crystallised": 1}}, "definitions": "The barrier for holes is the channel's valence edge less the insulator's, and that for electrons is the insulator's conduction edge less the channel's. By our own rule, the glass's valence edge passes over one filled level for every 20 anions, which in oxides usually puts it 0.2 to 0.7 eV under the highest, and with nitrogen can put it further. Its conduction edge passes over up to as many empty levels that are spread over fewer than ten atoms.", "notes_on_the_results": {"why_null": "Values of electron_barrier_ev and insulator_gap_ev that aren't known to be sound are left out."}, "run_times": ["r²SCAN and HSE06 on the channel's crystal in our DFT code (8 atoms): 8 s on 16 vCPUs (Intel Xeon).", "melt, quench and vibrations of the glass with PET-MAD, 6 runs (100 atoms): 2,021 to 2,573 s each on 4 vCPUs (AMD EPYC).", "r²SCAN relaxation of the glass in our DFT code, 6 runs (100 atoms): 117 to 569 s each on 16 vCPUs (AMD EPYC, Intel Xeon).", "levels of the glass in our DFT code, once with HSE06 and twice with dielectric-dependent PBE0, 6 runs (100 atoms): 233 to 410 s each on 16 vCPUs (AMD EPYC, Intel Xeon).", "melt and quench of the insulator on the channel with PET-MAD, 10 runs (269 atoms): 490 to 1,411 s each on 16 vCPUs (AMD EPYC, Intel Xeon).", "r²SCAN relaxation of the stack in our DFT code, 10 runs (365 atoms): 255 to 1,136 s each on 16 vCPUs (Intel Xeon)."]}